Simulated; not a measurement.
{"material": "amorphous Al₉₀Sc₁₀ oxide", "family": "amorphous high-κ oxides", "design": {"base": "Al", "second": "Sc", "second_percent": 10, "third": null, "third_percent": 0, "fourth": null, "fourth_percent": 0, "nitrogen": 0}, "nominal_atomic_percent": {"Al": 36.0, "O": 60.0, "Sc": 4.0}, "method": "The learned potential PET-MAD-S 1.6 cooled 6 melts of about 100 atoms (starting temperature 3200 to 3400 K) at 70 to 76 K/ps, with its pressure corrected to DFT's, to 45% of their starting temperature, and then to 300 K in a few ps. r²SCAN+rVV10 then relaxed each glass's atoms and volume at 0 K. Springs kept the hot anions from pairing. So fast a quench leaves more disorder than a real glass has, and the composition may really crystallise or unmix. VASP then calculated the cells in r²SCAN+rVV10 at one k-point, without spin. A cell counts as relaxed if no force is over 0.15 eV/Å. A learned potential proposes how the ions follow a strain or a field, and directions in which it slides are pinned. That can leave one cell's modulus a fifth too high. The moduli are Voigt's averages, an upper bound. Neighbours are counted within 1.32 times the cation's usual distance to its three nearest anions, and their means are over the cations. The mean bond length averages each kind of bond's median. The formation energy is from the elements' crystals and molecules, whose runs had their own cutoff and k-meshes, with no correction. The electrons' responses are plain r²SCAN's. The spectrum is of independent electrons on a finer mesh, with the empty bands raised by HSE06's shift. Tauc's line is fitted where α is 30,000 to 200,000 per cm, and no gap is given where it ends well below the cells' lowest transitions. The index is at 633 nm, from ε∞ in a finite field, with that spectrum's dispersion.", "check_against_measurements": {"summary": "Against measurements on dense films and bulk glasses of oxides and oxynitrides, this method's mean error, and its root-mean-square error in a change, were: density 1% low and 5% (45 cases); Young's modulus 18% low and 21% (29 cases); index 1% high and 3% (34 cases); dielectric constant κ 3% low and 37% (76 cases); Tauc gap 13% low and 23% (31 cases, and 1 with no value). Over amorphous materials of all sorts, they were 1% high and 2% for 50 bond lengths, and 1% high and 13% for 53 coordination numbers. No formation energy or thermal conductivity was compared.", "properties": {"density": {"bar": "met", "least_change_taken_as_resolved": "12%"}, "Young's modulus": {"bar": "missed, with an error in a change of 21% (23% among films), against a bar of 11% and 64% for predicting no change", "least_change_taken_as_resolved": "26%"}, "refractive index": {"bar": "missed, with an error in a change of 4.1% among films, against a bar of 3.5% and 19% for predicting no change", "least_change_taken_as_resolved": "7%"}, "dielectric constant κ": {"bar": "missed, with an error in a change of 37% (45% among films), against a bar of 15% and 90% for predicting no change", "least_change_taken_as_resolved": "57%"}, "Tauc gap": {"bar": "missed, with an error in a change of 23%, against a bar of 9% and 39% for predicting no change", "least_change_taken_as_resolved": "26%"}, "mean bond length": {"bar": "missed, with an error in a change of 2.7% among films, against a bar of 2% and 22% for predicting no change", "least_change_taken_as_resolved": "4%"}, "mean coordination number": {"bar": "missed, with an error in a change of 13% (15% among films), against a bar of 10% and 69% for predicting no change", "least_change_taken_as_resolved": "17%"}}}, "density_g_per_cm3": {"mean": 3.229, "standard_error": 0.011, "cells": 6}, "youngs_modulus_gpa": {"mean": 152.886, "standard_error": 2.384, "cells": 6}, "refractive_index": {"mean": 1.719, "standard_error": 0.003, "cells": 4}, "static_dielectric_constant": {"mean": 9.5, "standard_error": 0.468, "cells": 4}, "tauc_gap_ev": {"mean": 6.098, "standard_error": 0.07, "cells": 4}, "mean_coordination": {"mean": 4.667, "standard_error": 0.015, "cells": 6}, "mean_bond_length_angstrom": {"mean": 1.846, "standard_error": 0.002, "cells": 6}, "formation_energy_ev_per_atom": {"mean": -3.282, "standard_error": 0.005, "cells": 6}, "reuss_lower_bound_on_youngs_modulus_gpa": 143.141, "neighbours": {"Al": {"O": {"number": 4.523, "median_distance_angstrom": 1.805}}, "O": {"Al": {"number": 2.714, "median_distance_angstrom": 1.805}, "Sc": {"number": 0.397, "median_distance_angstrom": 2.128}}, "Sc": {"O": {"number": 5.958, "median_distance_angstrom": 2.128}}}, "spectrum": {"note": "Near and below the gap it includes the defect states that so fast a quench leaves.", "photon_energy_ev": [5.1, 5.6, 6.1, 6.6, 7.1, 7.6, 8.1, 8.6, 9.1], "epsilon_2": [0.0, 0.0, 0.035, 0.157, 0.518, 1.028, 1.341, 1.47, 1.782]}, "notes_on_the_results": {"remarks": ["HSE06's highest filled and lowest empty levels at Γ, which may be a defect's, lie 5.55, 5.83, 5.50, 5.57 eV apart in the cells. It puts the six levels on each side of the gap 1.40 eV further apart, on average, than r²SCAN does.", "Tauc's line is fitted to the cells' mean r²SCAN spectrum of independent electrons, raised by that much, where α is 30,000 to 200,000 cm⁻¹. α first reaches 10,000 cm⁻¹ at 6.40 eV and 100,000 cm⁻¹ at 7.15 eV.", "The cells' own indices are 1.721, 1.722, 1.723, 1.711, and those cells' mean density is 3.237 g/cm³."]}, "run_times": ["melt and quench on the learned potential PET-MAD-S 1.6 (with VASP's single points, to correct its pressure), 6 runs (100 atoms): 3,145 to 6,702 s each on 4 vCPUs (AMD EPYC, Intel Xeon).", "r²SCAN+rVV10 relaxation in VASP, 6 runs (100 atoms): 224 to 351 s each on 16 vCPUs (AMD EPYC, Intel Xeon).", "r²SCAN response to a field in VASP, 4 runs (100 atoms): 936 to 1,339 s each on 16 vCPUs (AMD EPYC).", "r²SCAN+rVV10 force constants in VASP, 4 runs (100 atoms): 398 to 1,017 s each on 16 vCPUs (AMD EPYC, Intel Xeon).", "r²SCAN+rVV10 elastic constants in VASP, 6 runs (100 atoms): 614 to 1,135 s each on 16 vCPUs (AMD EPYC, Intel Xeon).", "HSE06 levels in VASP, 4 runs (100 atoms): 128 to 196 s each on 16 vCPUs (AMD EPYC).", "r²SCAN optical spectrum in VASP, 4 runs (100 atoms): 262 to 438 s each on 16 vCPUs (AMD EPYC, Intel Xeon)."]}